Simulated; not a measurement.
{"step": "cyclo[C(C(C)(CH2))CH(O)CHC(C)CHCH]* + O* → cyclo[C(C(C)(CH2))CH(O)CC(C)CHCH]* + OH*", "face": "Ru(0001)", "about": "Part of a network of reactions for the thermal atomic layer deposition of Ru on itself. The slab was cut from the crystal at rev-vdW-DF2's lattice (a = 2.711, c = 4.276 Å), and is 6.4 Å thick, with its lowest 50% of atoms held. In rev-vdW-DF2's tests of this slab with Cl, CO and an adatom, a finer k-mesh than the energies' moved an energy of adsorption by up to 0.01 eV (0.5%), a wider cell (where the site was the same) by 0.01 eV (0.6%), and more held layers by 0.07 eV (3.3%), where the percentages are of those energies' mean size.", "method": "Plane-wave PAW DFT in our DFT code. rev-vdW-DF2 made the structures and vibrations, from starts that learned potentials proposed, and r²SCAN+rVV10, optB88-vdW and RPBE are single points on those structures. optB88-vdW is close kin to rev-vdW-DF2, so their agreement shows little, and RPBE has no dispersion, so it binds large fragments too weakly. A star marks what is adsorbed. Each fragment is alone in its cell on a clean face, where a film that grows is crowded and rough. Energies are electronic, with no zero-point energy unless they say so. The slab is Ru100, with its lowest 50 atoms held, in a cell of 1.59 nm² by 22.5 Å, with a dipole correction. Its k-mesh is 2×2 shifted for structures and 3×3 shifted for energies, which are extrapolated from a Gaussian smearing of 0.2 eV. Each energy had a search for lower electronic states. rev-vdW-DF2's also tested for a magnet, and the other methods have spin only where it found one. Wavenumbers are with the slab held still, so by the reduced mass the stretch of a bond to one of its atoms is too low, by up to about half where that atom is much the lighter. Reactants and products are each at their lowest found, and apart, from runs that aren't among those timed here. Atoms count as bonded within 1.22 times the sum of their covalent radii plus 0.1 Å, and hollows of different stacking aren't told apart.", "search": "The learned potential PET-MAD began 18 scans and 40 guesses with the bonds half made, and refined the lowest, which it also tried at 24 other places. Another learned potential climbed from 32 copies of the lowest tops. DFT tried 2 of the lowest paths, and a lower one may exist. Moves between sites and conformers are taken to be faster than the step. One calculator jumped between all these structures, which is the likely cause of any warning on its trajectory's energy.", "known_errors": ["Against 15 barriers of small molecules on Ru, Rh, Ir and NiAl, derived from measurements (three are those of functionals that match molecular beams, one of them RPBE), the mean absolute error was 0.41 eV (46% of the mean size) in rev-vdW-DF2, 0.50 (55%) in r²SCAN+rVV10, 0.35 (39%) in optB88-vdW and 0.16 (18%) in RPBE. On average rev-vdW-DF2 put the 7 from the gas 0.56 eV (77%) too low, the 5 splittings on the surface 0.29 eV (31%) too low and the 3 recombinations 0.28 eV (22%) too high. In rev-vdW-DF2, 29 differences between them of over 0.2 eV (0.87 on average) were 58% off, and 86% had the right sign. So rev-vdW-DF2 missed our pass mark (0.2 eV and 25%, with differences under 50% off and 85% right in sign). RPBE met it. Trends between faces are barely tested. No measured case had a halogen, a precursor or a large ligand, or was on Mo or a silicide.", "A random 162 steps were searched again on PET-MAD alone, about three times as hard and from another seed. In rev-vdW-DF2 its top was over 0.1 eV lower (about 14% of a typical barrier) in 24, and that much higher in 11. Only 10 of the lower ones were converged saddles that lead to the products, and those were at most 0.5 eV lower.", "As a test of the program alone, VASP made r²SCAN+rVV10 single points on the same structures for 1099 steps of smaller fragments without spin. Its barriers differed from our DFT code's by a mean 0.004 eV (0.6% of their mean size), and by at most 0.03."], "outcome": "The top is a saddle that was converged on DFT's forces, with a negative curvature along its mode. DFT relaxations from its two sides gave the structures before and after it. Those could stop at 0.05 eV/Å, so either may be a shelf and no true minimum.", "top_above_the_reactants_eV": {"rev-vdW-DF2": 2.19, "r²SCAN+rVV10": 2.31, "optB88-vdW": 2.21, "RPBE": 2.22, "range": "0.12 eV, 5% of their mean size (0.12 eV without RPBE)"}, "reaction_energy_eV": {"rev-vdW-DF2": 1.6, "r²SCAN+rVV10": 1.68, "optB88-vdW": 1.62, "RPBE": 1.58, "range": "0.10 eV, 6% of their mean size (0.08 eV without RPBE)", "signs": "agree"}, "rates": {"about": "By transition-state theory, at kT/h over the highest in free energy of the top and the two sides, with no tunnelling, diffusion or count of equivalent paths. Where two fragments meet, a constant is per site, and is to be multiplied by both coverages. The adsorbate's atoms vibrate harmonically on a rigid slab, with imaginary modes and those under 50 cm⁻¹ raised to that, which understates the entropy of what is loosely bound.", "°C": [200, 300, 400], "forward": {"rev-vdW-DF2_zero_point_change_to_the_top_eV": -0.11, "rev-vdW-DF2_prefactor_over_the_top_at_300_°C_per_s": "1.9e+13", "log10_rate_constant_per_s": {"rev-vdW-DF2": [-9.0, -5.0, -2.2], "r²SCAN+rVV10": [-10.3, -6.1, -3.1], "optB88-vdW": [-9.2, -5.2, -2.4], "RPBE": [-9.4, -5.3, -2.5], "range": [1.3, 1.1, 0.9], "range_without_RPBE": [1.3, 1.1, 0.9]}}, "backward": {"rev-vdW-DF2_zero_point_change_to_the_top_eV": -0.04, "rev-vdW-DF2_prefactor_over_the_top_at_300_°C_per_s": "3.4e+12", "log10_rate_constant_per_s": {"rev-vdW-DF2": [6.8, 7.8, 8.5], "r²SCAN+rVV10": [6.3, 7.4, 8.2], "optB88-vdW": [6.6, 7.7, 8.4], "RPBE": [6.2, 7.3, 8.1], "range": [0.6, 0.5, 0.4], "range_without_RPBE": [0.5, 0.4, 0.3]}}}, "in_rev-vdW-DF2": {"apart": {"cyclo[C(C(C)(CH2))CH(O)CHC(C)CHCH]*": "C to 3 Ru (×2); C to 1 Ru (×7); O to 1 Ru", "O*": "O to 3 Ru", "cyclo[C(C(C)(CH2))CH(O)CC(C)CHCH]*": "C to 3 Ru (×2); C to 1 Ru (×4); C to 2 Ru; O to 1 Ru", "OH*": "O to 3 Ru"}, "along_the_path": {"before": {"eV_against_the_top_on_the_structures_mesh": -1.9, "parting_C16–H17_Å": 1.09, "forming_H17–O18_Å": 2.27, "bonded": "C to 3 Ru (×2); C to 1 Ru (×7); O to 1 Ru; O to 3 Ru"}, "top": {"eV_against_the_top_on_the_structures_mesh": 0.0, "parting_C16–H17_Å": 2.01, "forming_H17–O18_Å": 1.01, "bonded": "C to 3 Ru (×2); C to 1 Ru (×7); O to 1 Ru; O to 3 Ru"}, "after": {"eV_against_the_top_on_the_structures_mesh": -0.35, "parting_C16–H17_Å": 2.95, "forming_H17–O18_Å": 0.98, "bonded": "C to 3 Ru (×2); C to 1 Ru (×4); O to 1 Ru; C to 2 Ru; O to 3 Ru"}}, "at_the_top": {"bonds_to_the_slab_Å": {"C1–Ru(s)": [1.93, 1.98, 2.22], "C2–Ru(s)": [2.23], "C3–Ru(s)": [2.34], "C5–Ru(s)": [2.41], "C7–Ru(s)": [2.22], "C8–Ru(s)": [2.22], "C9–Ru(s)": [1.96, 2.01, 2.16], "C10–Ru(s)": [2.23], "O15–Ru(s)": [1.99], "C16–Ru(s)": [2.12], "O18–Ru(s)": [2.12, 2.15, 2.23]}, "own_bonds_Å": {"C1–C2": 1.44, "C2–C3": 1.48, "C3–C5": 1.41, "C5–C7": 1.48, "C7–C8": 1.44, "C8–C9": 1.46, "C8–C10": 1.47, "C7–C13": 1.55, "C13–O15": 1.41, "C2–C16": 1.41, "C13–C16": 1.5}, "bader_charge_e": -2.46, "bader_charges_e": {"C1": -0.47, "C2": -0.06, "C3": -0.1, "C5": -0.09, "C7": -0.1, "C8": -0.05, "C9": -0.52, "C10": -0.16, "C13": 0.56, "O15": -0.96, "C16": -0.28, "O18": -1.04}, "work_function_eV": {"clean": 5.29, "with_it": 4.8}, "d_band_centre_of_the_bonded_atoms_when_clean_eV": -1.46, "largest_move_of_a_slab_atom_Å": 0.21, "wavenumbers_cm-1": "236i 145 163 205 247 265 286 292 340 357 365 391 396 411 437 457 474 488 515 550 595 612 618 630 662 683 728 744 774 811 848 891 930 967 967 1009 1046 1058 1156 1175 1220 1229 1242 1309 1342 1355 1381 1415 2836 2861 2973 3055 3073 3089", "structure_Å": "C1 0.00 0.00 1.21; C2 1.11 -0.29 2.07; C3 2.10 0.79 2.35; H4 1.78 1.73 2.79; C5 3.44 0.38 2.37; H6 4.21 1.06 2.74; C7 3.81 -1.04 2.23; C8 5.20 -1.34 2.03; C9 5.86 -0.31 1.23; C10 5.84 -2.66 2.17; H11 6.89 -2.60 2.48; H12 5.27 -3.39 2.74; C13 2.78 -2.14 2.61; H14 2.77 -2.26 3.72; O15 3.07 -3.39 2.03; C16 1.46 -1.65 2.09; H17 -0.37 -2.44 2.23; O18 -1.09 -2.65 1.54; Ru(s) -1.24 -1.09 0.12; Ru(s) 1.54 -1.10 0.04; Ru(s) 0.16 1.49 0.00; Ru(s) 2.88 1.28 0.20; Ru(s) 4.23 -1.09 0.05; Ru(s) 7.15 -1.12 -0.01; Ru(s) 5.64 1.34 0.10; Ru(s) 5.67 -3.40 0.07; Ru(s) 2.93 -3.44 0.05; Ru(s) -2.52 -3.43 0.02; Ru(s) 0.21 -3.46 0.03"}}, "notes": ["Whatever has over nine atoms other than H is in a wider cell than the rest. Each energy is taken against its own cell's clean slab."], "run_times": ["a search for a fragment's poses with the learned potential PET-MAD (117 atoms): 1,207 s on 16 vCPUs (AMD EPYC).", "a search for a step's saddles with the learned potential PET-MAD (118 atoms): 907 s on 16 vCPUs (AMD EPYC).", "rev-vdW-DF2 search for a saddle and its ends in our DFT code, with the learned potential PET-MAD choosing the steps, 2 runs (118 atoms): 1,107 to 1,110 s each on 16 vCPUs (AMD EPYC).", "rev-vdW-DF2 relaxation of a slab in our DFT code (100 atoms): 82 s on 16 vCPUs (AMD EPYC).", "rev-vdW-DF2 single point on a slab in our DFT code, with a search for lower electronic states, 3 runs (100 to 118 atoms): 38 to 1,150 s each on 16 vCPUs (AMD EPYC).", "r²SCAN+rVV10 single point on a slab in our DFT code, with a search for lower electronic states, 2 runs (100 to 118 atoms): 295 to 486 s each on 16 vCPUs (AMD EPYC).", "optB88-vdW single point on a slab in our DFT code, with a search for lower electronic states, 2 runs (100 to 118 atoms): 97 to 189 s each on 16 vCPUs (AMD EPYC).", "RPBE single point on a slab in our DFT code, with a search for lower electronic states, 2 runs (100 to 118 atoms): 71 to 122 s each on 16 vCPUs (AMD EPYC).", "searches for saddles and their ends with a learned potential, and not DFT (118 atoms): 27 s on one shared H100.", "rev-vdW-DF2 force constants of an adsorbate by finite differences in our DFT code, 3 runs (118 atoms): 1,433 to 1,751 s each on 16 vCPUs (AMD EPYC)."]}